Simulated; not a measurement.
{"material": "amorphous Zr₆₁Ta₃₃Nb₆ oxide", "nominal_atomic_percent": {"Nb": 1.88, "O": 68.7, "Ta": 10.33, "Zr": 19.09}, "how_its_cells_were_made": "The learned potential PET-MAD-S 1.6 cooled 6 melts of about 99 atoms (starting temperature 4100 to 4300 K) at 89 to 94 K/ps, with its pressure corrected to DFT's, to 45% of their starting temperature, and then to 300 K in a few ps. VASP, in r²SCAN+rVV10 without spin, then relaxed each glass's atoms and volume at 0 K. Springs kept the hot anions from pairing. So fast a quench leaves more disorder than a real glass has, and the composition may really crystallise or unmix.", "cell": "Number 3 of 6. One cell's values scatter about the glass's.", "atoms_in_the_cell": {"Nb": 2, "O": 68, "Ta": 10, "Zr": 19}, "structure": {"method": "A learned potential's quench, last relaxed in r²SCAN+rVV10 by our DFT code.", "cubic_cell_side_angstrom": 10.986, "positions_angstrom": {"Nb": [[8.06, 5.68, 10.59], [2.98, 4.83, 10.98]], "O": [[7.49, 4.25, 3.26], [5.56, 9.63, 4.81], [7.8, 10.05, 7.14], [4.27, 3.86, 0.99], [9.4, 9.69, 9.65], [6.98, 7.4, 6.2], [6.99, 0.83, 4.9], [5.1, 8.73, 1.35], [8.14, 1.82, 2.61], [0.81, 10.06, 0.25], [3.04, 7.98, 9.4], [0.27, 7.68, 5.18], [10.51, 3.63, 3.04], [1.18, 4.79, 0.71], [1.51, 9.89, 4.74], [10.85, 1.99, 0.39], [4.12, 4.67, 3.3], [9.47, 9.6, 5.19], [3.68, 2.7, 8.06], [2.96, 7.22, 4.71], [3.66, 0.65, 3.77], [3.17, 6.51, 0.67], [4.64, 0.02, 6.84], [5.84, 9.78, 8.84], [8.82, 3.63, 9.83], [1.94, 3.01, 10.08], [6.75, 4.47, 5.59], [9.12, 6.38, 5.76], [0.42, 7.53, 0.25], [10.47, 1.04, 4.33], [3.37, 10.12, 10.87], [10.68, 0.14, 6.93], [5.93, 0.1, 2.2], [2.09, 9.58, 7.48], [5.63, 2.65, 2.95], [6.63, 6.92, 10.74], [2.23, 3.04, 4.06], [6.09, 6.42, 2.37], [2.58, 8.99, 2.3], [9.44, 10.85, 1.62], [3.56, 4.92, 6.28], [7.4, 1.1, 10.63], [3.46, 1.31, 1.13], [7.54, 9.61, 0.44], [0.51, 4.91, 5.51], [5.25, 2.45, 5.49], [4.37, 8.3, 7.29], [10.38, 7.84, 7.68], [9.49, 6.02, 3.29], [6.98, 3.55, 7.91], [10.74, 8.24, 2.68], [7.79, 8.48, 2.93], [0.05, 5.3, 8.85], [3.48, 5.18, 9.25], [1.27, 1.1, 2.4], [1.86, 1.67, 6.35], [8.71, 2.65, 5.32], [6.85, 4.49, 0.52], [8.15, 6.06, 8.72], [5.59, 5.72, 7.62], [2.16, 0.57, 9.11], [10.92, 2.67, 8.39], [8.44, 1.22, 7.92], [1.69, 6.6, 7.16], [9.29, 4.49, 6.94], [9.67, 4.96, 0.54], [1.4, 6.21, 3.06], [8.83, 7.24, 0.72]], "Ta": [[5.92, 4.61, 2.18], [1.61, 8.1, 3.82], [8.8, 3.03, 8.11], [7.57, 0.44, 1.35], [10.86, 6.13, 7.17], [1.87, 2.12, 8.16], [7.45, 5.73, 6.93], [5.08, 0.4, 5.11], [6.98, 2.81, 4.46], [6.79, 7.99, 1.37]], "Zr": [[7.7, 10.56, 9.17], [2.51, 5.13, 4.54], [9.94, 9.14, 0.47], [9.27, 7.9, 4.18], [10.79, 6.19, 1.73], [3.55, 6.58, 7.76], [3.63, 9.81, 8.66], [4.09, 10.38, 1.82], [3.62, 2.64, 2.71], [2.26, 8.32, 0.24], [1.65, 0.91, 0.23], [0.37, 9.29, 6.62], [6.11, 9.08, 6.72], [9.72, 4.52, 4.64], [10.24, 1.78, 2.39], [9.03, 0.4, 5.92], [5.03, 3.76, 7.09], [10.93, 3.81, 10.29], [1.45, 0.93, 4.51]]}}, "density": {"method": "The volume that VASP's r²SCAN+rVV10 gave after the learned potential's quench.", "known_error": "It was 4% from the measured density (root mean square) in 45 oxide glasses and dense films.", "g_per_cm3": 6.03}, "thermal_conductivity": {"method": "Calculated by the harmonic theory of Allen and Feldman, in r²SCAN+rVV10 without spin, by our plane-wave PAW DFT code. That relaxed the cell's atoms again at its volume, to 0.003 eV/Å, and found its force constants by perturbation theory, at 500 eV and Γ. They were interpolated to 4×4×4 wavevectors, with the long-ranged forces of the Born charges. A mode's diffusivity sums its couplings to the others by the heat flux, and we gave that sum's delta function a Gaussian's standard deviation of 1.1 meV, which is four spacings of the lower half of the modes. The modes have Bose–Einstein statistics, and the structure is frozen at every temperature. Anharmonicity, the long free paths of sound waves, any electrons' heat and a film's interfaces are left out.", "known_error": "It usually reads low, and it failed its check on films. For about 55 bulk oxide glasses at room temperature, it gave a median 0.8 of the measured value, and 0.65 to 1.1 for eight in ten. About a quarter of those were measured as diffusivities, which we multiplied by our own heat capacities. For 19 oxide and nitride films the median was 0.8 too, but that range was 0.5 to 1.6, and it predicted the changes between one laboratory's films no better than assuming none. In–Zn and In–Ga–Zn oxides read 0.45 to 0.75, and no oxide of Hf or Zr could be checked. Other temperatures are nearly unchecked, and the cold values can be much lower still, as Si₃N₄'s was at 100 K.", "at_300_k_w_per_m_k": 0.814, "along_x_y_and_z_at_300_k_w_per_m_k": [0.843, 0.842, 0.756], "by_temperature_w_per_m_k": {"100 K": 0.396, "150 K": 0.552, "200 K": 0.668, "250 K": 0.752, "300 K": 0.814, "400 K": 0.893, "500 K": 0.939, "600 K": 0.966}}, "dielectric_response": {"method": "Perturbation theory in r²SCAN+rVV10 by our DFT code, on a shifted 2×2×2 mesh, with the ions' part from the harmonic modes at Γ. One soft mode can dominate that part in a cell.", "known_error": "These weren't themselves checked against measurements. In 356 oxide cells both constants were a median 2% above those of a method in VASP, whose static constant erred by about 25% against measured oxides. That one was 1.6 to 1.8 times too high for five of nine films with much La or Zr, and only 0.4 to 0.6 of the four highest measured constants, those of Nb₂O₅, SrTa₂O₆, LaLuO₃ and a bismuth borate.", "electronic_dielectric_constant": 4.43, "static_dielectric_constant": 20.7, "mean_born_charges_e": {"Nb": 5.55, "O": -2.51, "Ta": 5.88, "Zr": 5.29}}, "run_times": ["r²SCAN+rVV10 relaxation, perturbation theory with a field and Allen–Feldman sums in our DFT code (99 atoms): 546 s on 16 vCPUs (AMD EPYC)."]}